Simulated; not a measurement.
{"formula": "BaSrO2", "space_group": "R-3m", "property": "point defect", "of": {"defect": "Ba on Sr's site"}, "method": {"name": "r²SCAN supercell at one k-point, searched from several starting structures in PBEsol, corrected for its size, and set against HSE06's band edges", "program": "VASP 6.6.1, with our DFT code for the band edges and the permittivity, and pydefect 0.10.1 for the correction", "known_error": "This sort of defect wasn't checked systematically, but donors' levels deeper than 0.1 eV were 0.4 eV from measured ones on average, and anion vacancies' 0.6 eV; formation energies were 0.5 eV off for Schottky and Frenkel pairs, nearly all in halides, and a like calculation of neutral oxygen vacancies was 0.8 eV off."}, "notes": ["Charges from +2 to −2 were calculated, in a supercell of 48 atoms whose images lie 10.0 Å apart. There, at one mean-value k-point, away from Γ, VASP relaxed 16 defect structures with PBEsol, and then, with r²SCAN, the best at each charge that the defect held. A relaxation stops, often at its first step in the second functional, once it is predicted to gain under 4 meV more in the first or 8 meV in the second, and that gain is counted. One that runs out of steps may have up to 50 meV left. The size correction (after Kumagai and Oba) uses a static permittivity of 28 to 29 by axis.", "The remaining notes are on the crystal's structure and ground state.", "The gap in r²SCAN is typically 20 to 30% too narrow, by our tests."], "caution": "Some of these results are doubtful; see the notes after them.", "structure": {"cell": {"a": 3.775, "c": 18.621}, "sites": [["Ba", "3a", 0, 0, 0], ["Sr", "3b", 0, 0, 0.5], ["O", "6c", 0, 0, 0.2448]], "relaxed_in": "r²SCAN", "starting_structure": "a calculated one from the Materials Project"}, "values": {"host_band_gap_eV": 4.0, "stable_charges": [1, 0], "transition_levels": [{"charges": "+1/0", "above_valence_band_eV": 0.68, "below_conduction_band_eV": 3.33}], "formation_energy_with_fermi_level_at_valence_band_top_eV": {"+1": -0.43, "0": 0.25}, "formation_energy_with_fermi_level_in_mid_gap_eV": 0.25, "growth_for_these_energies": {"favours_the_defect": "most", "chemical_potentials_from_elements_at_0_K_eV": {"Ba": -4.42, "Sr": -4.85}, "in_equilibrium_with": ["the phases into which the crystal would decompose, in its place", "solid BaO from the Materials Project", "solid SrO from the Materials Project"]}, "unpaired_electrons": {"+1": 1, "0": 0}, "capture_of_a_carrier": {"charge_before": 1, "captures": "electron", "zero_phonon_line_eV": 3.33, "relaxation_energy_eV": 0.39, "mean_phonon_energy_meV": null, "huang_rhys_factor": null, "classical_barrier_to_nonradiative_capture_eV": null, "emission_peak_if_radiative_eV": 2.93, "emission_width_at_300_K_eV": 0.34}}, "ground_state": {"method": "r²SCAN", "program": "our DFT code", "energy_above_hull_meV_per_atom": 23, "magnetic_order": "none"}, "notes_on_the_results": {"notes": ["Aligned by the mean electrostatic potential, HSE06's valence-band top lies 0.74 eV below r²SCAN's, and its conduction-band bottom 0.32 eV above r²SCAN's, whose gap is 2.94 eV with the supercell's settings. Unless it is said below, a deep level stays put while those edges move, so its depth changes by that edge's shift.", "At a charge of 0, it has 6 O at 2.72 Å, where Sr had 6 O at 2.62 Å. At a charge of +1, with one unpaired electron, it has 6 O at 2.70 Å, where Sr had 6 O at 2.62 Å.", "These energies put the crystal 23 meV per atom above its competing phases of other formulas, which is within the functional's error, so it is taken as level with them, which narrows the chemical potentials' range or fixes them.", "At a charge of +1 the defect can capture an electron from the conduction-band bottom, which frees 3.33 eV. The atoms then move, by 0.8 amu^½ Å in mass-weighted distance, and give 0.39 eV to phonons, so the emission peaks at 2.93 eV. Of that relaxation, 0.35 eV is the correction for the cell's size, mostly for the ions' polarisation beyond it. The motion and its forces are only those within the cell. They relax too little within the cell for the phonons' energy to be told from noise, but by a classical estimate the band is 0.34 eV wide at half its height at 300 K. As it came, that energy is 38 meV, for a Huang–Rhys factor of 10.4, which is only for information. The two states' parabolas cross 5.5 eV up, which is the classical barrier to capture without light. Any error in HSE06's gap passes into these energies. With so little relaxation the barrier can't be told from noise either. In our tests in GaN, this method's emission peaks were 0.15 to 0.9 eV too low.", "With the Fermi level at the valence-band top, the formation energy is 0.79 eV at a charge of +2. By these runs that charge is never stable, and in a larger cell the defect may not keep it.", "O₂ is taken as no richer than at 1000 K and 1 bar, and all else is at 0 K. With the Fermi level less than 0.43 eV above the valence-band top its energy is below zero, so it would form until it had pushed the Fermi level back.", "The level (+1/0) lies inside r²SCAN's own valence band, and would leave the gap if it moved with that edge to HSE06's. By this method, but for the move of the valence-band top to HSE06's, the last hole at a charge of +1 is bound hardly more deeply, if at all, than one that traps itself in the perfect crystal, which gains 0.42 eV with its self-interaction avoided. So it may belong or pass to the host, and that charge may not be stable. An electron that might trap itself beside it wasn't sought. Only the nearest neighbours are listed, so longer bonds may be left out. HSE06 often makes so wide a gap too narrow, by a few tenths of an eV or, in the widest, by over 2 eV, so levels may lie further from one edge or both than is given, and one just inside the true gap may be missed. The edges' error also passes into the formation energies of charged states, and of those with a shallow or localised carrier.", "The remaining notes are on the crystal's structure and ground state.", "Learned potentials relaxed some other structures of this formula and put them higher, and DFT didn't calculate them, so one may still be lower."]}, "run_times": {"this_property": ["Our DFT code, r²SCAN single point (4 atoms, 108 k-points): 3 s on 4 vCPUs (Intel Xeon 6975P-C).", "Our DFT code, HSE06 single point (4 atoms, 64 k-points): 4 s on 16 vCPUs (AMD EPYC).", "Our DFT code, r²SCAN single point with band energies (4 atoms, 256 k-points, bands at 4 k-points): 4 s on 4 vCPUs (AMD EPYC 9R45).", "Our DFT code, r²SCAN DFPT Γ-point phonons, permittivity and Born charges with their ground state (4 atoms, 108 k-points, further k-points of its own for the field's response): 30 s on 4 vCPUs (Intel Xeon Platinum 8259CL).", "pydefect, finite-size charge corrections, 18 runs: 2 to 3 s each on 4 vCPUs (AMD EPYC), summing to 41 s.", "Its runs, timed or not, include those on the perfect crystal, and any on an element, but not those behind its hull of competing phases."]}}